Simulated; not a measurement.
{"subject": "BP with Ge on 1.56% of the B sites (6.7×10²⁰ cm⁻³)", "series": ["Dopants on 1.56% of the B sites of BP (6.7×10²⁰ cm⁻³)", "Ge on B in BP"], "host": {"name": "BP", "space_group": "F-43m", "conventional_vectors_ang": {"a": [4.536, 0.0, 0.0], "b": [0.0, 4.536, 0.0], "c": [0.0, 0.0, 4.536]}, "about": "Its lattice was relaxed beforehand in our DFT code, with r²SCAN.", "conduction_edge_at": "0.82 of the way from Γ to X", "valence_edge_at": "Γ"}, "cell": {"about": "One neutral dopant in a periodic cell with the undoped lattice, so the dopants form an ordered array, all of them substitutional, with no pairs, clusters or compensating defects. It doesn't show whether so much can be dissolved, or how much of it would be active in a real sample. In particular, one neutral dopant can't form a negative DX centre by taking another's electron.", "formula": "B63P64Ge", "nearest_dopants_apart_ang": 12.8, "vectors_ang": [[0.0, 9.072, 9.072], [9.072, 0.0, 9.072], [9.072, 9.072, 0.0]]}, "structure": {"method": "r²SCAN in VASP 6.6.1 (our patched build), on a k-mesh of 3×3×3, through Γ, with our own optimiser. PBEsol first relaxed 6 starts with no symmetry in a cell of 64 atoms: the dopant on its site, with its neighbours moved out or in, with a bond broken in either of two ways, and shaken. r²SCAN then relaxed the lowest few there, each with the symmetry that it nearly had, and the best once more with no symmetry and a bond stretched. The lowest, and up to three others that might be lower at this concentration, were then relaxed in this cell. A form with less symmetry is taken only if it's lower by about 0.03 eV. In r²SCAN, a dopant whose valence differs from the replaced atom's began with a moment, and unless one is given lost it, or was lower without it. A hybrid's own relaxation, which wasn't run, might trap a carrier that this leaves free.", "site": "B site, beside 4 P", "point_group": "-43m", "keeps_the_site's_symmetry": true, "dopant's_move_ang": 0.0, "bonds_ang": ["P 2.205", "P 2.205", "P 2.205", "P 2.205"], "the_replaced_atom's_bonds_ang": ["P 1.964", "P 1.964", "P 1.964", "P 1.964"], "atoms_near_the_dopant_ang": ["Ge 0.000 0.000 0.000", "P 1.273 -1.273 -1.273", "P -1.273 -1.273 1.273", "P 1.273 1.273 1.273", "P -1.273 1.273 -1.273", "B 2.306 2.306 -0.004", "B -2.306 -2.306 -0.004", "B 2.306 -0.004 2.306", "B 0.004 -2.306 2.306", "B -2.306 -0.004 -2.306", "B 0.004 2.306 -2.306", "B -0.004 2.306 2.306", "B -2.306 0.004 2.306", "B -2.306 2.306 0.004", "B -0.004 -2.306 -2.306", "B 2.306 0.004 -2.306", "B 2.306 -2.306 0.004", "P -1.134 1.134 3.411", "P -3.411 1.134 1.134", "P -1.134 3.411 1.134", "P -1.134 -3.411 -1.134", "P 3.411 1.134 -1.134", "P 1.134 -3.411 1.134", "P 3.411 -1.134 1.134", "P -1.134 -1.134 -3.411", "P 1.134 1.134 -3.411", "P 1.134 -1.134 3.411", "P -3.411 -1.134 -1.134", "P 1.134 3.411 -1.134"]}, "lattice_strain": {"method": "r²SCAN in VASP 6.6.1 (our patched build): the doped cell's stress, less the undoped cell's and corrected for the plane waves' cutoff and the forces left on its atoms, over the host's stiffness. This is the strain that would free the cell, to first order, averaged over the dopant's orientations. It includes the free carriers' own effect. The bands below are at the undoped lattice, and the gap's further change is the undoped host's under this strain, in r²SCAN.", "known_error": "Against measured lattices, for 17 dopants in Si, Ge, diamond, GaAs, GaSb and two oxides, the median error in the strain over the dopants' density was 0.25 Å³, or 9%, with every sign right, which passed our check. In those oxides, Nb's in SrTiO₃ was 1% too large, and Sn's in In₂O₃ 37% too small. It has no layered host.", "mean_linear_strain_percent": 0.301, "linear_strain_over_the_dopants'_density_ang3": 4.5, "gap's_further_change_eV": 0.012}, "bands": {"method": "Each method is a self-consistent run in VASP 6.6.1 (our patched build) on the structure above, with a Gaussian smearing of 0.08 eV and no spin–orbit coupling. Our own script unfolds its orbitals by projecting them on the host's Bloch states. A doped cell's band edge is where most of the weight of the host's edge state has gone, so the dopant's own states may lie in the gap beyond it. Where the dopant splits degenerate states, an edge or valley is the mean of those that fold onto one k-point of the cell. Changes are from the same cell with no dopant, and an edge's own shift is against the mean potential at the cores of the host's atoms beyond the dopant's neighbours. A share on an atom is that of the weight within all the atoms' spheres. Carriers count as free where over half of their orbital (or 35%, if that gives a whole number of them) lies on the host's few states nearest the edge, or nearly all on its nearest dozen, and the edge itself holds some. Two filled orbitals that share one such state evenly count as one. The plane waves reach 430 eV, with the PAW files B_GW, Ge_d_GW and P_GW. The undoped host's Fermi surface for that many carriers comes from fine k-meshes of its primitive cell, in the same method, at 0 K, and gives the rigid bands' values. The unfolded band's shift and slope at 2 pairs of k-points then give the values with the dopant, and those with the same carriers in a uniform background in its place. Those points lie away from the array's Bragg planes, on HSE06's surface for the nearest of 0.5, 1, 2 or 3 carriers in the cell. An ordered array also slows an orbital just by mixing in the host's states that it folds nearby, as a random alloy wouldn't. So the slope is divided by that which the same mixture of up to 14 of the nearest would have in the rigid bands. The Fermi level and the edges keep the array's repulsion between those states, except among nearly level ones, whose mean is taken. The optical mass is ne²/ε₀ωp², with ωp unscreened, so a measured plasma edge lies lower by about √ε∞. It has no enhancement by phonons. None of these functionals has the carriers' dynamical screening, which narrows a real doped crystal's gap, and only the hybrid has part of their exchange. The array folds host states near the conduction edge onto each other, and the dopant's self-consistent potential mixes them. The scattering potential is the root-mean-square matrix element between those that first become nearly level, about 0.04 eV from the edge and 0.69 Å⁻¹ apart, times the cell's volume. Where a second band is nearly level at the same wavevector, the mean includes the element with it too, which may be zero by symmetry. In the Born approximation the rate of scattering between them goes as its square. It isn't a mobility, and says nothing of scattering between other states. It's left out where the dopant mixes them strongly with further levels.", "known_error": "The masses missed our check against measured plasma energies: for 10 pairs of host and dopant, HSE06's median error was 32%, and the meta-GGAs' 19 to 34%. In HSE06, Mo in In₂O₃ got no mass, and counts as a miss. P in Ge was within 1%, Sn in In₂O₃ about 10% too light, C in GaAs 45% too heavy, and Nb in SrTiO₃ 65% too light. Two labs' masses for Al in ZnO themselves differ by a factor of 1.8. The rise of the absorption edge, or of the Fermi level over the valence edge, missed our check: for 10 donors in oxides and GaN, HSE06's was always above the measured one, by a median of 0.24 eV, or 82%, and the meta-GGAs' by 0.23 to 0.29 eV. It had the right order in 39 of the 41 pairs of one lab's samples that differ by over 0.05 eV. The gap's narrowing by carriers missed our check: for Si in β-Ga₂O₃ and Zn in GaAs, HSE06 gave only about 12% of that inferred from measurements, and the meta-GGAs about 5%. In our tests on F in ZnO and Al in Si, a cutoff of 620 eV with finer grids moved the meta-GGAs' change of gap, Fermi level and mass by at most 1%. For Al in 54 atoms of Si, a finer k-mesh moved HSE06's by 3%, 1% and under 1%. The array's shape matters. For 147 dopants in two shapes of cell, scaled to one concentration, r²SCAN's change of gap differed by a median of 0.012 eV (28% of it), and for one in ten by over 0.04 eV, or more than its own size. Between two shapes of cell, for 120 donors and acceptors in r²SCAN, the dopant's effect on the Fermi level differed by a median of 0.006 eV (2% of its depth), and for one in ten by over 0.04 eV (9%). Its effect on the mass differed by under 4% of the mass for nine in ten.", "HSE06, a screened hybrid": {"k_mesh": "2×2×2, through Γ", "spin": "It was run without spin.", "outcome": "Each dopant gives 1 free electron to the host's conduction band, or 6.7×10²⁰ cm⁻³.", "undoped_gap_eV": 1.964, "gap_change_eV": -0.072, "conduction_edge": {"shift_eV": -0.09, "weight_kept_percent": 97, "on_the_dopant_percent": 2.9}, "valence_edge": {"shift_eV": -0.017, "weight_kept_percent": 99, "on_the_dopant_percent": 0.9}, "free_electrons": {"with_the_dopant": {"fermi_level_above_the_conduction_edge_eV": 0.18, "fermi_level_above_the_valence_edge_eV": 2.072, "optical_mass_in_electron_masses": 0.365, "unscreened_plasma_energy_eV": 1.59}, "undoped_in_a_uniform_background": {"gap_change_eV": -0.021, "fermi_level_above_the_conduction_edge_eV": 0.201, "optical_mass_in_electron_masses": 0.366, "unscreened_plasma_energy_eV": 1.59}, "undoped_with_rigid_bands": {"fermi_level_above_the_conduction_edge_eV": 0.2, "optical_mass_in_electron_masses": 0.368, "unscreened_plasma_energy_eV": 1.58, "states_at_the_fermi_level_per_eV_cm3": 5.2e+21}}, "band_at_the_fermi_surface": {"slope_over_the_undoped_band's": 1.01, "at_each_pair_of_k_points": [1.01, 1.01], "with_only_the_seven_nearest_put_down_to_the_array": 1.0, "with_the_array's_own_slowing": 0.89, "weight_kept_percent": 87, "on_the_dopant_percent": 4.4, "mostly_in_its_shell": "s", "on_the_replaced_atom_when_undoped_percent": 0.6}, "scattering_potential_for_electrons_eV_ang3": 10.0}, "r²SCAN, a meta-GGA": {"k_mesh": "6×6×6, through Γ", "spin": "It was run without spin.", "outcome": "Each dopant gives 1 free electron to the host's conduction band, or 6.7×10²⁰ cm⁻³.", "undoped_gap_eV": 1.412, "gap_change_eV": -0.052, "conduction_edge": {"shift_eV": -0.07, "weight_kept_percent": 98, "on_the_dopant_percent": 2.7}, "valence_edge": {"shift_eV": -0.018, "weight_kept_percent": 99, "on_the_dopant_percent": 0.9}, "free_electrons": {"with_the_dopant": {"fermi_level_above_the_conduction_edge_eV": 0.176, "fermi_level_above_the_valence_edge_eV": 1.536, "optical_mass_in_electron_masses": 0.374, "unscreened_plasma_energy_eV": 1.57}, "undoped_in_a_uniform_background": {"gap_change_eV": -0.005, "fermi_level_above_the_conduction_edge_eV": 0.193, "optical_mass_in_electron_masses": 0.374, "unscreened_plasma_energy_eV": 1.57}, "undoped_with_rigid_bands": {"fermi_level_above_the_conduction_edge_eV": 0.193, "optical_mass_in_electron_masses": 0.374, "unscreened_plasma_energy_eV": 1.57, "states_at_the_fermi_level_per_eV_cm3": 5.2e+21}, "rigid_bands'_change_with_spin_orbit_coupling": {"fermi_level's_depth_eV": 0.0, "optical_mass_percent": 0}}, "band_at_the_fermi_surface": {"slope_over_the_undoped_band's": 1.0, "at_each_pair_of_k_points": [1.0, 1.0], "with_only_the_seven_nearest_put_down_to_the_array": 0.99, "with_the_array's_own_slowing": 0.9, "weight_kept_percent": 88, "on_the_dopant_percent": 4.1, "mostly_in_its_shell": "s", "on_the_replaced_atom_when_undoped_percent": 0.6}, "scattering_potential_for_electrons_eV_ang3": 9.0}, "TASK, a meta-GGA made for band gaps": {"k_mesh": "6×6×6, through Γ", "spin": "It was run without spin.", "outcome": "Each dopant gives 1 free electron to the host's conduction band, or 6.7×10²⁰ cm⁻³.", "undoped_gap_eV": 1.481, "gap_change_eV": -0.058, "conduction_edge": {"shift_eV": -0.075, "weight_kept_percent": 97, "on_the_dopant_percent": 2.7}, "valence_edge": {"shift_eV": -0.017, "weight_kept_percent": 99, "on_the_dopant_percent": 0.9}, "free_electrons": {"with_the_dopant": {"fermi_level_above_the_conduction_edge_eV": 0.178, "fermi_level_above_the_valence_edge_eV": 1.601, "optical_mass_in_electron_masses": 0.348, "unscreened_plasma_energy_eV": 1.63}, "undoped_in_a_uniform_background": {"gap_change_eV": -0.01, "fermi_level_above_the_conduction_edge_eV": 0.199, "optical_mass_in_electron_masses": 0.35, "unscreened_plasma_energy_eV": 1.62}, "undoped_with_rigid_bands": {"fermi_level_above_the_conduction_edge_eV": 0.199, "optical_mass_in_electron_masses": 0.35, "unscreened_plasma_energy_eV": 1.62, "states_at_the_fermi_level_per_eV_cm3": 4.9e+21}}, "band_at_the_fermi_surface": {"slope_over_the_undoped_band's": 1.01, "at_each_pair_of_k_points": [1.01, 1.0], "with_only_the_seven_nearest_put_down_to_the_array": 1.0, "with_the_array's_own_slowing": 0.89, "weight_kept_percent": 87, "on_the_dopant_percent": 4.2, "mostly_in_its_shell": "s", "on_the_replaced_atom_when_undoped_percent": 0.6}, "scattering_potential_for_electrons_eV_ang3": 10.0}, "LAK, a meta-GGA made for gaps and bonding": {"k_mesh": "6×6×6, through Γ", "spin": "It was run without spin.", "outcome": "Each dopant gives 1 free electron to the host's conduction band, or 6.7×10²⁰ cm⁻³.", "undoped_gap_eV": 1.77, "gap_change_eV": -0.057, "conduction_edge": {"shift_eV": -0.074, "weight_kept_percent": 97, "on_the_dopant_percent": 2.8}, "valence_edge": {"shift_eV": -0.016, "weight_kept_percent": 99, "on_the_dopant_percent": 0.9}, "free_electrons": {"with_the_dopant": {"fermi_level_above_the_conduction_edge_eV": 0.168, "fermi_level_above_the_valence_edge_eV": 1.881, "optical_mass_in_electron_masses": 0.374, "unscreened_plasma_energy_eV": 1.57}, "undoped_in_a_uniform_background": {"gap_change_eV": -0.005, "fermi_level_above_the_conduction_edge_eV": 0.188, "optical_mass_in_electron_masses": 0.375, "unscreened_plasma_energy_eV": 1.57}, "undoped_with_rigid_bands": {"fermi_level_above_the_conduction_edge_eV": 0.188, "optical_mass_in_electron_masses": 0.376, "unscreened_plasma_energy_eV": 1.57, "states_at_the_fermi_level_per_eV_cm3": 5.4e+21}}, "band_at_the_fermi_surface": {"slope_over_the_undoped_band's": 1.0, "at_each_pair_of_k_points": [1.01, 1.0], "with_only_the_seven_nearest_put_down_to_the_array": 1.0, "with_the_array's_own_slowing": 0.89, "weight_kept_percent": 87, "on_the_dopant_percent": 4.2, "mostly_in_its_shell": "s", "on_the_replaced_atom_when_undoped_percent": 0.6}, "scattering_potential_for_electrons_eV_ang3": 10.0}, "agreement": "The methods agree on the number of free carriers. At the undoped lattice the gap narrows in HSE06, r²SCAN, TASK and LAK. Against the rigid bands', the optical mass changes by no more than 8% in HSE06, r²SCAN, TASK and LAK."}, "run_times": ["PBEsol relaxation of a doped cell in VASP, 6 runs (64 atoms): 95 to 268 s each on 8 vCPUs (AMD EPYC, Intel Xeon).", "r²SCAN relaxation of a doped cell in VASP (64 atoms): 230 s on 16 vCPUs (AMD EPYC).", "r²SCAN relaxation of a doped cell in VASP, 2 runs (64 to 128 atoms): 796 to 834 s each on 32 vCPUs (AMD EPYC).", "r²SCAN bands of the doped cell in VASP (128 atoms): 2,074 s on 32 vCPUs (AMD EPYC).", "r²SCAN stress of the doped cell in VASP (128 atoms): 2,121 s on 32 vCPUs (Intel Xeon).", "r²SCAN stress of the undoped cell in VASP (128 atoms): 1,756 s on 32 vCPUs (Intel Xeon).", "r²SCAN bands of the undoped cell in VASP (128 atoms): 2,705 s on 32 vCPUs (Intel Xeon).", "r²SCAN bands of the undoped cell with carriers in a uniform background in VASP (128 atoms): 2,074 s on 32 vCPUs (AMD EPYC).", "TASK bands of the doped cell in VASP (128 atoms): 1,900 s on 32 vCPUs (AMD EPYC).", "TASK bands of the undoped cell in VASP (128 atoms): 1,845 s on 32 vCPUs (AMD EPYC).", "TASK bands of the undoped cell with carriers in a uniform background in VASP (128 atoms): 1,987 s on 32 vCPUs (AMD EPYC).", "LAK bands of the doped cell in VASP (128 atoms): 1,482 s on 32 vCPUs (AMD EPYC).", "LAK bands of the undoped cell in VASP (128 atoms): 1,857 s on 32 vCPUs (Intel Xeon).", "LAK bands of the undoped cell with carriers in a uniform background in VASP (128 atoms): 1,762 s on 32 vCPUs (AMD EPYC).", "HSE06 bands of the doped cell in VASP (128 atoms): 10,167 s on 32 vCPUs (AMD EPYC).", "HSE06 bands of the undoped cell in VASP (128 atoms): 9,580 s on 32 vCPUs (AMD EPYC).", "HSE06 bands of the undoped cell with carriers in a uniform background in VASP (128 atoms): 10,774 s on 32 vCPUs (AMD EPYC)."]}